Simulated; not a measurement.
{"material": "amorphous SiO₂/largely crystalline HfO₂ with an oxide layer of 75% Sc and 25% Ag", "family": "dipole layers between amorphous silica and largely crystalline hafnia", "design": {"dopant": "Sc", "codopant": "Ag", "share": 25}, "added_cations_1e14_per_cm2": {"Ag": 1.81, "Sc": 5.44}, "method": "Learned potentials made this structure. NEP89 quenched the two films, and PET-MAD relaxed them, and then, with every mass set to 25 u, melted the middle of the stack at 5000 K, held it at 3200 K for 4.5 ps, cooled it to 1400 K in 9 ps and then to 100 K, and relaxed it. r²SCAN at 500 eV (PAW, Γ point, dipole correction) then relaxed it for up to 12 steps, towards 0.12 eV/Å. Atoms tagged 0 stayed where the potentials put them, and those tagged 2 moved as one body. The undoped stacks' and crystalline oxides' values were calculated beforehand in the DFT code, with the same PAW files. A threshold shift is the vacuum step of a blank, which is the same stack with a layer of HfO₂, less this stack's.", "check_against_measurements": "This method missed its check: for six elements, differences between mean shifts were 0.32 V off, where 0.25 was allowed and predicting no change gives 0.44. That supports a large change's direction, and not its size. The other quantities are unchecked. No measured shift was compared for Ag. Measured with Sc alone, in other stacks: −0.05 V for a whole film of its oxide, with fixed charge taken out (Adachi et al., ECS Transactions 11(4), 157, 2007).", "limits": "There is no silicon channel, gate metal or fixed charge, and the layer was put at the interface by hand. The potentials have no explicit long-range electrostatics. PET-MAD's energies favour large dipoles more than r²SCAN's do, so it probably exaggerates differences between layers. The slab's free faces can set its gap. The melt's height is fixed by an assumed volume for each oxide, which the added thickness mostly repeats.", "note": "This is one small glass. Its step scatters from glass to glass by 0.6 to 1.2 V, depending on the layer, so only the mean of many is a prediction. A state's shares are as the DFT code divides it among the atoms, and another division would give other shares.", "zero_of_the_shifts": "The blank only adds HfO₂ to HfO₂, which should shift nothing, yet its vacuum step lies 0.26 ± 0.05 V from that of the stack with no layer, for an unknown cause. So the zero of these shifts is unsure by about that much, and those from the blank were mostly more negative than the measured ones.", "threshold_shift_of_all_cells_V": {"mean": -0.388, "standard_error": 0.074, "cells": 125, "mean_from_the_stack_with_no_layer": -0.122}, "r2SCAN": {"vacuum_step_hafnia_less_silica_eV": -0.376, "slab_gap_eV": 2.891, "highest_filled_state_shares": {"O": 0.36, "Si": 0.02, "Hf": 0.01, "Sc": 0.0, "Ag": 0.6}, "lowest_empty_state_shares": {"O": 0.5, "Si": 0.09, "Hf": 0.02, "Sc": 0.06, "Ag": 0.34}, "threshold_shift_V": -0.358, "largest_force_left_eV_per_angstrom": 0.425, "dopants": {"Ag": {"effective_coordination_number": 3.3, "oxygen_bond_angstrom": 2.317, "share_of_its_oxygens_on_Si": 0.75, "share_of_its_oxygens_on_Hf": 0.5}, "Sc": {"effective_coordination_number": 4.71, "oxygen_bond_angstrom": 2.083, "share_of_its_oxygens_on_Si": 0.38, "share_of_its_oxygens_on_Hf": 0.79}}, "Si_O_Si_bridges": 42, "oxygens_on_one_Si": 12, "O_O_bonds": 0}, "structure_from_the_learned_potentials": {"cell_angstrom": [10.5, 10.5, 29.0], "elements": "O O Si O O O O O O O Si O O O Si Si O O Si Si O O Si Si O O Si O Si Si O Si Si Si Si Si O Si Si O Si O Si O O O O O Si O O O O O O Si O O O O O O O Si O O Si O O O O O O Hf Hf Hf O O O Hf O O O O O Hf O O O Hf Hf Hf O O O Hf O O O O O Hf O O O O O O O Hf O O O O Hf O Hf O O Hf Hf O O O Hf O O O O O Hf O Hf Hf Hf Hf O Hf O O O Hf O Hf Sc O O Sc O Ag Ag Sc Sc O O Sc O O O O Sc O", "tags": "101000101101001011110110100000111000111111111010111100001000001000010111221122212111221111121222212112122121221211111212211122222221111211122221111111111111111111", "positions_angstrom": [[8.372, 8.638, 10.347], [10.096, 2.97, 6.346], [2.462, 10.493, 11.532], [10.276, 7.886, 8.469], [8.275, 9.634, 7.826], [0.673, 5.413, 7.588], [8.529, 5.274, 10.432], [6.567, 9.819, 5.681], [1.3, 6.162, 9.989], [1.855, 0.013, 13.003], [7.968, 6.648, 6.695], [7.804, 4.479, 13.269], [10.433, 0.871, 7.891], [6.603, 4.826, 8.687], [7.442, 8.365, 11.663], [10.237, 1.318, 6.336], [5.735, 6.225, 13.841], [8.8, 2.245, 14.081], [8.73, 2.128, 15.751], [2.415, 5.494, 10.984], [8.426, 7.992, 5.839], [3.288, 1.371, 11.126], [6.811, 5.694, 12.783], [3.906, 7.888, 8.245], [3.596, 6.602, 11.242], [9.047, 0.356, 5.712], [1.273, 0.52, 8.722], [5.052, 3.951, 6.866], [8.095, 9.594, 6.213], [8.754, 8.41, 8.778], [6.083, 5.169, 11.405], [4.282, 8.065, 11.095], [3.088, 2.507, 9.948], [2.573, 0.771, 6.182], [4.541, 2.48, 7.316], [5.128, 10.182, 6.346], [3.515, 9.216, 11.947], [9.179, 3.61, 13.234], [0.306, 8.203, 16.392], [7.542, 9.448, 12.833], [7.008, 4.642, 10.202], [5.878, 8.072, 11.288], [1.543, 4.45, 13.851], [2.973, 4.06, 10.433], [1.764, 5.163, 12.422], [2.347, 10.496, 7.617], [7.344, 1.396, 16.295], [4.578, 6.407, 8.096], [9.088, 3.73, 10.286], [9.775, 3.296, 11.714], [7.802, 6.998, 12.542], [7.556, 3.085, 10.356], [7.896, 7.128, 8.264], [5.435, 1.147, 7.028], [3.135, 2.264, 6.52], [9.962, 4.317, 7.308], [1.611, 0.808, 19.477], [4.354, 2.448, 8.923], [2.32, 7.533, 8.006], [6.473, 6.124, 6.338], [8.878, 5.3, 6.585], [1.109, 0.936, 5.501], [4.061, 8.636, 9.621], [0.96, 6.769, 8.482], [9.624, 3.639, 8.755], [4.681, 8.892, 7.231], [5.628, 5.337, 7.489], [1.734, 2.052, 9.176], [3.78, 10.468, 5.422], [10.029, 9.096, 17.585], [1.946, 5.355, 15.108], [1.471, 10.21, 10.172], [5.693, 5.772, 21.567], [6.947, 2.27, 23.149], [8.324, 4.181, 18.538], [5.739, 2.438, 19.428], [8.416, 5.774, 21.754], [5.693, 2.27, 21.566], [5.655, 0.521, 23.523], [3.3, 7.69, 18.018], [5.654, 7.526, 23.523], [1.988, 7.374, 19.615], [5.208, 9.27, 14.58], [4.462, 4.062, 15.658], [0.401, 4.022, 23.515], [9.532, 7.522, 22.042], [4.768, 7.604, 19.772], [3.399, 0.266, 15.876], [7.096, 3.85, 20.094], [5.625, 0.052, 16.094], [8.657, 0.268, 18.04], [6.95, 9.268, 23.149], [6.93, 0.76, 19.068], [3.168, 2.273, 21.763], [5.696, 9.267, 21.565], [9.53, 4.022, 22.041], [0.401, 0.521, 23.516], [7.267, 6.166, 18.769], [8.417, 9.271, 21.755], [4.381, 3.911, 19.93], [9.46, 5.811, 17.884], [4.28, 7.525, 22.053], [9.631, 0.091, 19.771], [8.097, 7.52, 23.572], [2.842, 4.022, 23.575], [5.242, 1.722, 14.825], [5.654, 4.024, 23.524], [1.211, 7.065, 17.224], [8.095, 4.022, 23.567], [1.692, 9.271, 23.148], [9.883, 7.615, 19.912], [0.4, 7.522, 23.516], [4.775, 9.453, 17.779], [9.883, 4.206, 19.96], [5.527, 5.555, 19.402], [4.89, 1.743, 17.432], [3.133, 0.629, 18.157], [0.444, 5.766, 21.559], [4.354, 5.971, 17.782], [1.694, 5.77, 23.147], [6.949, 5.772, 23.148], [1.128, 8.955, 15.267], [4.46, 0.599, 19.877], [9.203, 2.288, 18.437], [9.531, 0.523, 22.042], [3.165, 9.274, 21.763], [2.841, 0.522, 23.578], [3.166, 5.774, 21.761], [0.44, 2.27, 21.561], [8.097, 0.52, 23.57], [4.282, 0.523, 22.054], [7.583, 8.892, 18.692], [8.073, 7.416, 17.385], [0.686, 9.268, 19.484], [5.881, 9.466, 19.493], [4.282, 4.024, 22.051], [2.21, 2.191, 17.254], [3.324, 2.383, 15.579], [1.107, 4.456, 18.115], [0.442, 9.267, 21.561], [8.414, 2.271, 21.754], [1.694, 2.271, 23.147], [2.84, 7.522, 23.576], [0.483, 5.981, 19.419], [6.171, 3.158, 16.123], [3.535, 7.698, 15.932], [7.376, 9.325, 16.15], [2.999, 9.248, 14.619], [9.578, 7.28, 15.822], [6.477, 0.823, 13.214], [0.475, 0.702, 14.462], [4.692, 6.086, 15.726], [6.883, 8.188, 14.549], [8.446, 3.661, 16.267], [10.383, 4.327, 14.071], [0.605, 2.582, 19.109], [2.152, 9.391, 18.009], [2.187, 2.973, 14.04], [6.65, 6.794, 16.142], [9.824, 1.099, 16.292], [0.412, 5.332, 16.426], [6.273, 3.875, 17.921]]}, "structure_after_r2SCAN": {"cell_angstrom": [10.5, 10.5, 29.0], "elements": "O O Si O O O O O O O Si O O O Si Si O O Si Si O O Si Si O O Si O Si Si O Si Si Si Si Si O Si Si O Si O Si O O O O O Si O O O O O O Si O O O O O O O Si O O Si O O O O O O Hf Hf Hf O O O Hf O O O O O Hf O O O Hf Hf Hf O O O Hf O O O O O Hf O O O O O O O Hf O O O O Hf O Hf O O Hf Hf O O O Hf O O O O O Hf O Hf Hf Hf Hf O Hf O O O Hf O Hf Sc O O Sc O Ag Ag Sc Sc O O Sc O O O O Sc O", "tags": "101000101101001011110110100000111000111111111010111100001000001000010111221122212111221111121222212112122121221211111212211122222221111211122221111111111111111111", "positions_angstrom": [[8.373, 8.749, 10.306], [10.096, 2.97, 6.346], [2.425, 10.507, 11.451], [10.276, 7.886, 8.469], [8.275, 9.634, 7.826], [0.673, 5.413, 7.588], [8.527, 5.302, 10.381], [6.567, 9.819, 5.681], [1.319, 6.171, 9.972], [1.705, 0.107, 12.843], [7.968, 6.648, 6.695], [7.716, 4.557, 13.245], [10.433, 0.871, 7.891], [6.603, 4.826, 8.687], [7.475, 8.476, 11.642], [10.237, 1.318, 6.336], [5.901, 6.476, 13.812], [8.799, 2.372, 13.961], [8.681, 2.381, 15.641], [2.455, 5.551, 10.964], [8.426, 7.992, 5.839], [3.314, 1.34, 11.061], [6.874, 5.889, 12.71], [3.906, 7.888, 8.245], [3.668, 6.633, 11.151], [9.047, 0.356, 5.712], [1.273, 0.52, 8.722], [5.052, 3.951, 6.866], [8.095, 9.594, 6.213], [8.754, 8.41, 8.778], [6.086, 5.297, 11.381], [4.302, 8.123, 11.082], [3.084, 2.521, 9.946], [2.573, 0.771, 6.182], [4.541, 2.48, 7.316], [5.128, 10.182, 6.346], [3.442, 9.227, 11.922], [9.132, 3.728, 13.126], [-0.123, 8.433, 16.015], [7.572, 9.578, 12.789], [6.991, 4.694, 10.208], [5.888, 8.198, 11.303], [1.461, 4.495, 13.696], [2.956, 4.067, 10.47], [1.808, 5.418, 12.426], [2.347, 10.496, 7.617], [7.15, 1.9, 16.009], [4.578, 6.407, 8.096], [9.052, 3.751, 10.25], [9.766, 3.34, 11.648], [7.939, 7.061, 12.335], [7.514, 3.13, 10.372], [7.896, 7.128, 8.264], [5.435, 1.147, 7.028], [3.135, 2.264, 6.52], [9.962, 4.317, 7.308], [1.219, 1.072, 19.121], [4.354, 2.448, 8.923], [2.32, 7.533, 8.006], [6.473, 6.124, 6.338], [8.878, 5.3, 6.585], [1.109, 0.936, 5.501], [4.075, 8.678, 9.6], [0.96, 6.769, 8.482], [9.624, 3.639, 8.755], [4.681, 8.892, 7.231], [5.628, 5.337, 7.489], [1.732, 2.058, 9.171], [3.78, 10.468, 5.422], [9.681, 9.266, 17.352], [1.878, 5.03, 15.152], [1.447, 10.179, 10.118], [5.224, 6.097, 21.215], [6.479, 2.595, 22.796], [7.916, 4.491, 18.185], [5.265, 2.77, 18.964], [7.947, 6.099, 21.402], [5.225, 2.596, 21.214], [5.187, 0.846, 23.171], [2.901, 7.982, 17.626], [5.185, 7.852, 23.171], [1.519, 7.7, 19.197], [5.176, 9.585, 14.472], [4.429, 4.466, 15.188], [-0.068, 4.348, 23.163], [9.063, 7.848, 21.69], [4.297, 7.919, 19.435], [3.158, 0.629, 15.488], [6.556, 4.177, 19.658], [5.366, 0.469, 15.88], [8.194, 0.544, 17.754], [6.481, 9.594, 22.796], [6.418, 1.069, 18.615], [2.699, 2.598, 21.411], [5.227, 9.592, 21.213], [9.062, 4.347, 21.688], [-0.067, 0.847, 23.164], [6.951, 6.425, 18.601], [7.949, 9.596, 21.403], [3.949, 4.258, 19.534], [9.15, 6.074, 17.523], [3.811, 7.85, 21.701], [9.279, 0.476, 19.465], [7.628, 7.846, 23.22], [2.374, 4.348, 23.223], [5.102, 2.091, 14.52], [5.186, 4.35, 23.172], [0.763, 7.2, 16.71], [7.626, 4.348, 23.215], [1.224, 9.596, 22.796], [9.396, 7.878, 19.525], [-0.068, 7.847, 23.164], [4.362, 9.743, 17.422], [9.37, 4.515, 19.666], [5.139, 5.887, 19.105], [4.409, 2.075, 17.119], [2.697, 0.952, 17.722], [-0.025, 6.092, 21.207], [4.007, 6.268, 17.463], [1.225, 6.095, 22.795], [6.48, 6.098, 22.796], [0.804, 9.195, 14.974], [4.002, 0.931, 19.52], [8.679, 2.579, 18.189], [9.062, 0.848, 21.69], [2.697, 9.6, 21.411], [2.373, 0.848, 23.226], [2.697, 6.099, 21.409], [-0.028, 2.595, 21.209], [7.628, 0.846, 23.218], [3.813, 0.848, 21.702], [7.19, 9.215, 18.666], [7.883, 7.779, 17.452], [0.321, 9.589, 19.128], [5.388, 9.8, 19.16], [3.813, 4.35, 21.699], [1.841, 2.487, 16.765], [3.182, 2.824, 15.322], [0.752, 4.603, 18.039], [-0.026, 9.593, 21.209], [7.945, 2.597, 21.402], [1.226, 2.597, 22.795], [2.371, 7.848, 23.224], [0.073, 6.253, 19.119], [6.19, 3.666, 15.341], [3.235, 7.922, 15.57], [7.178, 9.896, 16.208], [2.749, 9.521, 14.39], [8.92, 7.895, 15.447], [6.266, 0.899, 12.964], [0.339, 0.941, 14.31], [4.606, 6.474, 15.526], [7.009, 8.563, 14.661], [8.715, 3.987, 15.996], [10.302, 4.568, 13.858], [0.016, 2.729, 19.031], [1.754, 9.672, 17.606], [2.06, 3.007, 13.61], [6.374, 7.331, 16.176], [9.618, 1.238, 16.232], [0.17, 5.191, 16.273], [6.082, 4.07, 17.302]]}, "run_times": ["melt and quench of 2 cells with the learned potential PET-MAD, 64 runs (162 atoms): 1,986 to 4,595 s each on 4 vCPUs (AMD EPYC, Intel Xeon).", "r²SCAN relaxation, 125 runs (162 atoms): 136 to 668 s each on 16 vCPUs (AMD EPYC, Intel Xeon).", "HSE06 single point, 4 runs (162 atoms): 524 to 683 s each on 16 vCPUs (AMD EPYC)."]}